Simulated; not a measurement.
{"formula": "K6ZnF12", "space_group": "R-3", "property": "orbital make-up of the electronic states", "method": {"name": "r²SCAN, with Löwdin's projections of the states", "program": "our DFT code", "known_error": "In our tests on 61 crystals, our DFT code and VASP agreed within 0.05 eV on a centre and 1 point on a share nine times in ten, but another choice of orbitals often changes a share by 10 to 60% of itself, and typically moves a centre by 0.1 eV, or by 0.3 for an early metal's d and 0.7 for a metal's p."}, "notes": ["Our DFT code projects the states on free atoms' orbitals, made orthogonal by Löwdin's method, and our own script averages over energy, so counts and shares are approximate.", "A shell's centre is the mean energy of the middle 80% of its filled states, over all its element's atoms, and its marks are the means around their 10% and 90% points. Its count includes its share of the bonds, so a formally empty shell has one too.", "What a shell has below the lowest energy that is counted, as in the 2s bands of N, O and F, is left out, so its count can be short.", "In our tests against measurement (in arXiv:1505.05245 and arXiv:2007.11150), r²SCAN put the d states of Zn and Cd 1.6 to 3.2 eV too high.", "Energies are from the Fermi level, and states are counted down to −12 eV, or −17 for K 3p and Zn 3d. A shell may have gaps between its marks, so its centre is a mean and needn't be a level. Weight in a distant band can pull a mark far out, and the centre too.", "Densities of states are of both spins, and are converged to about 5%, except beside narrow peaks and in dips. Those at the Fermi level are averaged over about 0.1 eV, so beside a steep edge they take in its tail.", "The empty d shell of K isn't projected on, though those of Ca, Sr and Ba are. So the other atoms' figures take in part of that weight, and can read up to about a fifth higher than they would beside one of those three.", "The rest of the states lies in shells that aren't named, such as most elements' outer s, or in no orbital, as between the atoms. Most metals' empty p shells aren't projected on, so their neighbours' counts and shares take in part of that weight.", "The remaining notes are on the crystal's structure and ground state.", "r²SCAN can give a metal moments that are too large, or that the real one lacks, and can choose the wrong order."], "caution": "The crystal's structure or ground state is in some doubt; see the notes after the results.", "structure": {"cell": {"a": 10.838, "c": 10.237}, "sites": [["K", "18f", 0.0573, 0.4852, 0.3271], ["Zn", "3a", 0, 0, 0], ["F", "18f", 0.0349, 0.1651, 0.8948], ["F", "18f", 0.0673, 0.4934, 0.0603]], "relaxed_in": "r²SCAN", "starting_structure": "a calculated one from the Alexandria database"}, "values": {"filled_shells": {"K 3p": {"electrons_per_atom": 6.0, "centre_eV": -10.48, "lower_mark_eV": -10.6, "upper_mark_eV": -10.4}, "Zn 3d": {"electrons_per_atom": 9.7, "centre_eV": -4.53, "lower_mark_eV": -5.3, "upper_mark_eV": -1.9}, "F 2p": {"electrons_per_atom": 5.6, "centre_eV": -2.12, "lower_mark_eV": -3.9, "upper_mark_eV": -1.0}}, "states_at_the_fermi_level_per_eV_per_atom": 0.57, "mean_states_per_eV_per_atom_in_ranges_from_the_fermi_level": {"−1.5 to 0 eV": 0.73, "−0.3 to 0 eV": 0.18, "0 to 0.3 eV": 0.18, "0 to 1.5 eV": 0.14}, "shares_at_the_fermi_level_percent": {"F 2p": 73, "Zn 3d": 25, "the rest": 2}, "states_at_the_fermi_level_per_eV_per_atom_of_its_element": {"Zn 3d": 2.65, "F 2p": 0.66}}, "ground_state": {"method": "r²SCAN", "program": "our DFT code", "energy_above_hull_meV_per_atom": 50, "magnetic_order": "ferromagnetic"}, "notes_on_the_results": {"notes": ["Within 1.5 eV of the Fermi level the density of states, per eV and atom and averaged over about 0.1 eV, is highest (1.94) at the lower end of that range. Within 1.5 eV of the Fermi level it is lowest (0.000) at the upper end of that range.", "The remaining notes are on the crystal's structure and ground state.", "Its largest moments lie on anions, and r²SCAN could have missed a gap that needs a distortion, or an order of the orbitals or charges.", "The ground state's Fermi level lies less than 0.1 eV above a gap of about 0.6 eV, with 1 electron between them for every 19 atoms, and less than 0.1 eV below a gap of about 0.6 eV, with 1 hole between them for every 19 atoms. The crystal's carriers and moments are those of holes in its anions' p bands. A functional without exact exchange spreads such holes too far, and so can a hybrid on the same symmetric structure. A real crystal would probably trap them, on single anions or in bonds between two, and not be a magnetic metal."]}, "run_times": {"this_property": ["Our DFT code, r²SCAN single point with density of states (19 atoms, 5×5×5 k-mesh, 10×10×10 k-mesh for the density of states, spin-polarised): 2.1 min on 16 vCPUs (Intel Xeon)."]}}